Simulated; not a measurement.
{"formula": "Na4B2O5", "space_group": "C2/c", "property": "Seebeck coefficient against doping and temperature", "of": {"carriers": "electrons"}, "method": {"name": "Boltzmann equation at a constant relaxation time, on r²SCAN's bands with spin–orbit coupling", "program": "The DFT code and BoltzTraP2 26.3.1", "known_error": "In our only tests with gaps over 1 eV in r²SCAN, on three oxides and TiCoSb, whose gaps reach 2.2 eV, it fell short of all 14 measured coefficients, typically by a third."}, "notes": ["BoltzTraP2 interpolated the bands from 182 k-points that symmetry leaves distinct, and misses further points near the edges by about 2 meV.", "Each mass is that of one parabolic band with as many electrons and the same conductivity or Seebeck coefficient.", "The values without an axis are for grains of all orientations side by side. In so low a symmetry the axes are the conductivity's principal ones, which are found anew at each doping and temperature.", "While one sign of carrier conducts, the coefficient depends on how the relaxation time changes with energy, and not on its length. The second set of values has scattering in proportion to the density of states, which in doped crystals missed measurements by more, nearly always falling short, and sometimes had the wrong sign.", "The highest power factor is sought among the dopings of 10¹⁷ to 10²¹ per cm³ that give the coefficient the carriers' own sign, and leave the Fermi level within 0.5 eV of the gap.", "Doping only moves the Fermi level in the static crystal's bands, which is crude at 10²¹ per cm³. Phonon drag and polarons are left out, and whether the crystal can be so doped or so heated isn't calculated.", "The remaining notes are on the crystal's structure and ground state.", "The gap in r²SCAN is typically 20 to 30% too narrow, by our tests."], "caution": "Some of these results are doubtful; see the notes after them.", "structure": {"cell": {"a": 10.605, "b": 7.965, "c": 6.213, "beta": 110.46}, "sites": [["Na", "8f", 0.133, 0.0368, 0.4226], ["Na", "8f", 0.1417, 0.3267, 0.7734], ["B", "8f", 0.0914, 0.3377, 0.1669], ["O", "4e", 0, 0.4279, 0.25], ["O", "8f", 0.0452, 0.197, 0.0397], ["O", "8f", 0.2167, 0.4021, 0.2152]], "relaxed_in": "r²SCAN", "starting_structure": "a measured one from the Crystallography Open Database"}, "values": {"net_doping_per_cm3": [1e+18, 1e+19, 1e+20, 1e+21], "seebeck_coefficient_microvolt_per_K": {"300 K": [-412, -221, -73, null], "600 K": [-502, -306, -130, null], "900 K": [-556, -359, -173, null]}, "seebeck_coefficient_with_scattering_by_density_of_states_microvolt_per_K": {"300 K": [-363, -178, -48, null], "600 K": [-454, -260, -94, null], "900 K": [-507, -311, -131, null]}, "seebeck_coefficient_by_axis_microvolt_per_K": {"best conducting": {"300 K": [-413, -221, -73, null], "600 K": [-503, -307, -131, null], "900 K": [-557, -360, -174, null]}, "second": {"300 K": [-412, -221, -73, null], "600 K": [-502, -306, -130, null], "900 K": [-556, -359, -173, null]}, "third": {"300 K": [-412, -220, -72, null], "600 K": [-502, -306, -130, null], "900 K": [-554, -358, -172, null]}}, "conductivity_over_relaxation_time_1e18_per_ohm_m_s": {"300 K": [0.052, 0.52, 5.1, null], "600 K": [0.051, 0.51, 5.0, null], "900 K": [0.05, 0.5, 4.9, null]}, "conductivity_over_relaxation_time_by_axis_1e18_per_ohm_m_s": {"best conducting": {"300 K": [0.057, 0.57, 5.5, null], "600 K": [0.056, 0.56, 5.5, null], "900 K": [0.055, 0.55, 5.4, null]}, "second": {"300 K": [0.05, 0.5, 4.9, null], "600 K": [0.049, 0.49, 4.8, null], "900 K": [0.048, 0.48, 4.7, null]}, "third": {"300 K": [0.05, 0.5, 4.8, null], "600 K": [0.049, 0.49, 4.7, null], "900 K": [0.048, 0.47, 4.6, null]}}, "fermi_level_above_the_conduction_band_bottom_eV": {"300 K": [-0.06, 0.01, 0.14, null], "600 K": [-0.17, -0.05, 0.13, null], "900 K": [-0.31, -0.12, 0.1, null]}, "conductivity_mass_in_electron_masses": {"300 K": [0.54, 0.54, 0.56, null], "600 K": [0.55, 0.55, 0.56, null], "900 K": [0.56, 0.56, 0.57, null]}, "seebeck_mass_in_electron_masses": {"300 K": [0.53, 0.53, 0.54, null], "600 K": [0.54, 0.54, 0.54, null], "900 K": [0.54, 0.54, 0.54, null]}, "highest_power_factor_over_relaxation_time_1e10_W_per_m_K2_s": {"300 K": 3.0, "600 K": 8.5, "900 K": 15}, "doping_at_that_power_factor_per_cm3": {"300 K": 4e+19, "600 K": 1e+20, "900 K": 2e+20}, "seebeck_coefficient_at_that_power_factor_microvolt_per_K": {"300 K": -129, "600 K": -133, "900 K": -134}, "gap_of_these_bands_eV": 4.55}, "ground_state": {"method": "r²SCAN", "program": "dft", "energy_above_hull_meV_per_atom": 0, "magnetic_order": "none"}, "notes_on_the_results": {"notes": ["The bands have a gap of 4.55 eV, against a gap of 4.55 eV without spin–orbit coupling.", "Within 0.3 eV of their bottom, the conduction bands have minima at Γ (one valley).", "A null Seebeck coefficient at one doping is where the Fermi level would lie over 0.5 eV beyond the gap, which wasn't calculated."]}, "run_times": {"this_property": ["r²SCAN+SOC single point with band energies, 3 runs (22 atoms, 36 k-points): from 21 s (bands at 42 k-points) to 38 s (bands at 126 k-points) on 16 vCPUs (AMD EPYC), summing to 83 s.", "BoltzTraP2, band interpolation and Boltzmann transport (22 atoms, 11 bands, 182 irreducible k-points): 5 s on 4 vCPUs (Intel Xeon).", "BoltzTraP2, band interpolation and search for valleys (22 atoms, 11 bands, 182 irreducible k-points): 3 s on 4 vCPUs (Intel Xeon).", "Together these used 23 vCPU-minutes."]}}